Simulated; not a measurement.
{"formula": "CsFe2F6", "space_group": "C2/m", "property": "magnetic moments under pressure", "method": {"name": "r²SCAN+U (U = 2.5 eV on Fe), from cells of slightly less and more volume with the shape and atoms relaxed, at 0 K", "program": "dft", "known_error": "In our tests of r²SCAN on three strongly magnetic metals, the net moment's fall with pressure was within 12% of the measured one in two of them, but three times too small in YFe₂, and in 29 crystals whose d ln m/d ln V was 1 or more, another meta-GGA found no magnetic order in half, and typically differed by a factor of two in the rest."}, "notes": ["The remaining notes are on the crystal's structure and ground state.", "A real form can lie above another if it is made at high pressure or temperature. DFT can also misrank two forms, as r²SCAN puts rutile above anatase, and hcp Co above bcc.", "r²SCAN+U can choose the wrong magnetic order, or give one to a crystal that really has none.", "With a U, an order of the d orbitals can distort a crystal far more than it really does."], "caution": "Some of these results are doubtful; see the notes after them.", "values": {"hydrostatic_bulk_modulus_GPa": 52.9}, "structure": {"cell": {"a": 12.673, "b": 7.46, "c": 7.416, "beta": 124.39}, "sites": [["Cs", "4i", 0.3774, 0, 0.6297], ["Fe", "2a", 0, 0, 0], ["Fe", "2c", 0, 0, 0.5], ["Fe", "4e", 0.25, 0.25, 0], ["F", "4i", 0.0753, 0, 0.3357], ["F", "4i", 0.3151, 0, 0.0705], ["F", "8j", 0.1193, 0.1883, 0.6817], ["F", "8j", 0.127, 0.2027, 0.0737]], "relaxed_in": "r²SCAN+U (U = 2.5 eV on Fe)", "starting_structure": "a measured one from the Crystallography Open Database"}, "ground_state": {"method": "r²SCAN+U", "program": "dft", "energy_above_hull_meV_per_atom": 11, "magnetic_order": "ferrimagnetic", "kind_of_order_is_decided_in_this_method": false}, "notes_on_the_results": {"notes": ["With 2% less and more volume (steps of 0.02 in ln V), and the shape and atoms relaxed, in the same magnetic order, the pressure changes by +1.10 and −1.02 GPa, which is a bulk modulus of 52.9 GPa. Each 1% of volume changes a by 0.42%, b by 0.28% and c by 0.43%, and the angles too.", "The integral of the spin density's size, which is 0.97 μB per atom, changes by −0.05% when squeezed and by +0.05% when stretched, so d ln m/d ln V is 0.03.", "Its elastic constants didn't settle whether the structure is mechanically stable, and these results are for it with its symmetry kept.", "The remaining notes are on the crystal's structure and ground state.", "The crystal's relaxation began in space group Fd-3m with 18 atoms in the primitive cell, and didn't keep that symmetry.", "The crystal lies 11 meV per atom above another structure of this formula, a measured one (COD 1529267) in space group Pnma.", "The crystal comes out as a metal with its U, which suits insulators: a U favours moments, and an order of charges or orbitals that would open a gap can be missed."]}, "run_times": {"this_property": ["r²SCAN+U relaxation in a fixed cell, 7 runs (18 atoms, 7×7×7 k-mesh, spin-polarised): from 55 s (1 step) to 3.0 min (6 steps) on 16 vCPUs (AMD EPYC), summing to 15 min."]}}